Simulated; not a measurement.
{"formula": "MgHfRhIn", "space_group": "P4mm", "property": "surface energy and work function", "of": {"face": "(1 0 1)", "terminations": ["Mg, with In at 0.63 Å beneath it as cut", "Rh, with Hf at 0.85 Å beneath it as cut"]}, "method": {"name": "r²SCAN on a slab", "program": "dft", "known_error": "In our r²SCAN tests, work functions were 0.2 eV too low on average and up to 0.7 (37 faces of 16 crystals), and five elements' mean surface energies within 21% of measurement; compounds' are untested."}, "notes": ["The surface stress is rough: in our test on one face of a metal, it went from 0.8 to 1.9 N/m with the mesh and the thickness.", "The cut breaks 7.7 Hf–In (3.13 Å), 7.7 Hf–Rh (2.73 Å), 7.7 Mg–In (3.10 Å), 7.7 Mg–Rh (2.76 Å), 3.9 Hf–Hf (3.17 Å), 3.9 In–In (3.17 Å), 3.9 Mg–Mg (3.17 Å) and 3.9 Rh–Rh (3.17 Å) bonds per nm², for the two new faces together.", "The slab's two sides differ, so its energy and stress are their means, and any pair of numbers is in the order of the terminations.", "The slab is bare and stoichiometric. A learned potential (PET-OMat) chose its cut and starting positions, from which r²SCAN relaxed it, with its middle held. A reconstruction may have been missed, and no other thickness was tried.", "The values leave out spin–orbit coupling."], "caution": "Some of these results are doubtful; see the notes after them.", "values": {"mean_surface_energy_J_per_m2": 1.47, "work_function_eV": [3.74, 3.92], "mean_tensile_surface_stress_averaged_over_directions_N_per_m": 1.1, "outer_atoms_move_out_from_slab_middle_A": [{"Mg": -0.17}, {"Rh": -0.28}]}, "structure": {"cell": {"a": 3.168, "c": 7.517}, "sites": [["Mg", "1a", 0, 0, 0], ["Hf", "1a", 0, 0, 0.4238], ["Rh", "1b", 0.5, 0.5, 0.2152], ["In", "1b", 0.5, 0.5, 0.7149]], "relaxed_in": "r²SCAN", "starting_structure": "a calculated one from the Alexandria database", "slab": {"atoms": 16, "thickness_A": 11.7, "surface_cell": {"a": 3.17, "b": 8.16, "gamma": 90.0}}}, "ground_state": {"method": "r²SCAN", "program": "dft", "energy_above_hull_meV_per_atom": 45, "magnetic_order": "ferromagnetic", "kind_of_order_is_decided_in_this_method": false}, "notes_on_the_results": {"notes": ["The slab loses the crystal's weak moments, of up to 0.09 μB, so its energy is counted from the crystal without them. A run can lose moments even where they would lower its energy, so a slab with moments may be lower.", "Another cut of this face gives 1.48 J/m², as the mean of its two sides.", "The remaining notes are on the crystal's structure and ground state.", "The magnetic order is undecided, since the lowest states are too close to rank with confidence. DFT often gives a metal weak moments that the real one lacks, so this one's may not be real."]}, "run_times": {"this_property": ["The learned potential PET-OMat, first guess at the structure, which DFT may not use (4 atoms): 8 s on 4 vCPUs (Intel Xeon).", "The learned potential PET-OMat, screening and relaxations of candidate slabs, 3 runs (at most 96 atoms): from 24 s (1 face) to 90 s (14 faces) on 16 vCPUs, summing to 2.4 min.", "r²SCAN relaxation in a fixed cell, 9 runs (spin-polarised, cell with vacuum): from 62 s (8 atoms, 144 k-points, 4 steps) to 7.0 min (32 atoms, 36 k-points, 6 steps) on 16 vCPUs, summing to 28 min.", "r²SCAN single point, 6 runs: from 80 s (4 atoms, 2,916 k-points, spin-polarised) to 3.9 min (4 atoms, 2,898 k-points, spin-polarised) on 4 vCPUs (Intel Xeon), summing to 14 min.", "r²SCAN single point, 6 runs: from 38 s (16 atoms, 126 k-points, cell with vacuum) to 5.5 min (32 atoms, 72 k-points, spin-polarised, cell with vacuum) on 16 vCPUs (Intel Xeon), summing to 14 min.", "Together these used 13 vCPU-hours.", "These runs were for 6 cuts of its faces together."]}}